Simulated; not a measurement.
{"formula": "GeS2", "space_group": "P2_1/c", "property": "relaxed structure and ground state", "method": {"name": "BLYP", "program": "dft", "in_general": "The crystal is relaxed with density functional theory in a plane-wave PAW code, using BLYP, a GGA functional, with spin. DFT starts from a learned potential's guess (PET-MAD or PET-OMat) where that lies near the starting structure, and from the starting structure too where the guess goes far. A few collinear magnetic orders are tried wherever a moment survives, and the relaxation keeps the starting symmetry unless such an order lowers it. All this is at 0 K, for perfectly ordered crystals, without zero-point energy, spin–orbit coupling, a Hubbard U or long-range dispersion forces."}, "caution": "Some of these results are doubtful; see the notes after them.", "structure": {"cell": {"a": 7.061, "b": 17.236, "c": 23.948, "beta": 92.21}, "sites": [["Ge", "4e", 0.1787, 0.1549, 0.2607], ["Ge", "4e", 0.1406, 0.6923, 0.7781], ["Ge", "4e", 0.3594, 0.1594, 0.7219], ["Ge", "4e", 0.3213, 0.5066, 0.7393], ["S", "4e", 0.1019, 0.1736, 0.6624], ["S", "4e", 0.1342, 0.6862, 0.2408], ["S", "4e", 0.1394, 0.607, 0.7054], ["S", "4e", 0.2196, 0.0516, 0.3189], ["S", "4e", 0.2803, 0.0967, 0.1811], ["S", "4e", 0.3606, 0.2447, 0.7946], ["S", "4e", 0.3658, 0.0379, 0.7592], ["S", "4e", 0.3981, 0.6781, 0.8376]], "relaxed_in": "BLYP", "starting_structure": "a measured one from the Crystallography Open Database", "before_relaxation": {"space_group": "P2_1/c", "cell": {"a": 6.72, "b": 16.101, "c": 11.436, "beta": 90.88}, "sites": [["Ge", "4e", 0.157, 0.1531, 0.2787], ["Ge", "4e", 0.1734, 0.6927, 0.7777], ["Ge", "4e", 0.3286, 0.1514, 0.7202], ["Ge", "4e", 0.3396, 0.5026, 0.7057], ["S", "4e", 0.0728, 0.1681, 0.6], ["S", "4e", 0.1687, 0.6773, 0.2141], ["S", "4e", 0.1767, 0.6091, 0.6236], ["S", "4e", 0.221, 0.037, 0.3774], ["S", "4e", 0.2708, 0.1126, 0.1067], ["S", "4e", 0.3274, 0.2436, 0.8631], ["S", "4e", 0.3339, 0.0255, 0.7989], ["S", "4e", 0.4211, 0.6684, 0.902]]}}, "values": {"volume_Å3_per_atom": 60.68, "density_g_per_cm3": 1.25, "formation_energy_eV_per_atom": -0.333, "band_gap_eV": 2.07, "least_direct_gap_eV": 2.08, "magnetic_order": "none"}, "measured": ["The calculation began from the structure of COD 2106673 (Dittmar and Schäfer, Acta Crystallographica B 31, 2060, 1975)."], "notes_on_the_results": {"notes": ["Relaxed GeS₂: space group P2_1/c, 48 atoms in the primitive cell, 60.68 Å³ per atom, 1.25 g/cm³", "Neighbours: Ge1, Ge2, Ge3 and Ge4 have 4 S at 2.27 to 2.29 Å [GeS₄ tetrahedron, angles 98 to 116°]. S1, S2, S3, S4, S5, S6, S7 and S8 have 2 Ge at 2.27 to 2.29 Å (82 to 103° apart). The shortest Ge–Ge distance is 3.01 Å.", "The strongest bonds, judged by their lengths, form layers.", "DFT ends in this structure from the starting structure.", "Formation energy: −0.333 eV per atom, from Ge (space group Fd-3m) and orthorhombic S₈ (space group Fddd).", "Magnetism: no moments survive from a start with parallel spins.", "Band gap (BLYP): 2.07 eV, indirect, from the zone-boundary point k = (0.5, 0, 0) to Γ. The least direct gap is 2.08 eV, at Γ. Here k is in the reciprocal axes of the conventional cell."], "on_the_method": {"caveats": ["Its layers, chains or molecules are all but unbound in this functional, so its volume probably depends on where the relaxation stopped."]}}, "run_times": {"this_calculation": ["The learned potential PET-MAD, first guess at the structure, which DFT may not use (48 atoms): 14 s on 4 vCPUs (Intel Xeon).", "BLYP single point, 2 runs (48 atoms, 8 k-points, spin-polarised): 20 s each on 16 vCPUs (Intel Xeon).", "BLYP relaxation, 8 runs (48 atoms): from 9 s (4 k-points, 2 steps) to 3.3 min (8 k-points, 27 steps) on 16 vCPUs, summing to 6.7 min.", "BLYP single point with band energies, 4 runs (48 atoms, 4 k-points): from 44 s (bands at 19 k-points) to 55 s (bands at 20 k-points) on 16 vCPUs (AMD EPYC), summing to 3.3 min.", "Together these used 2.9 vCPU-hours."]}}